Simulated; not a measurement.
{"formula": "Nb3Ir", "space_group": "Pm-3n", "property": "a calculation that gave no result", "of": {"calculation": "a search for hops corrected by DFT", "settings": {"ion": "Nb", "by": "interstitial", "directions": 1}}, "method": {"name": "a search for hops corrected by DFT, for the crystal as relaxed in r²SCAN", "program": "UPET 0.3.1, and the DFT code"}, "structure": {"cell": {"a": 5.149}, "sites": [["Nb", "6c", 0.25, 0, 0.5], ["Ir", "2a", 0, 0, 0]], "relaxed_in": "r²SCAN", "starting_structure": "a measured one from the Crystallography Open Database"}, "ground_state": {"method": "r²SCAN", "program": "dft", "energy_above_hull_meV_per_atom": 0, "magnetic_order": "none"}, "notes_on_the_results": {"notes": ["No barrier is given for interstitial Nb, since DFT didn't settle the saddle in 10 steps from the learned potential's structure. The search ran in the learned potential PET-MAD, in a supercell of 64 atoms that repeats every 10.3 Å, with the crystal's lattice held. The interstitial is neutral, since the crystal is a metal. As the potential relaxes it in this supercell, without DFT, the interstitial can rest in several forms. Form A is at (0.22, 0.22, 0.22), with 2 Ir at 2.46 to 2.61 Å and 3 Nb at 2.48 Å. Form B, which is 0.09 eV higher, is a pair of Nb atoms 2.32 Å apart that share one Nb site. In r²SCAN, form B is the lowest, and form A is 0.04 eV higher. Energies are counted from the interstitial's lowest form, and the potential's values, in the same supercell, are in brackets. Those values, all of the potential's other figures below and the lengths of the hops come from structures that the potential relaxed and DFT didn't. The potential's figures are counted from its own lowest form, which it puts 0.09 eV below the one that is lowest in r²SCAN. The interstitial's hop calculated in r²SCAN is one from form B to form A, of 1.15 Å along ⟨110⟩, with its saddle at 0.54 eV (0.10). DFT's steps broke off before they had settled the saddle at 0.54 eV, so that energy is only the last step's, and is no result. The potential's own energies, on structures that it relaxed and DFT didn't, give 0.10 eV in this supercell. Taken as they stand, DFT's give a path in all three directions at 0.54 eV. That figure comes from a run that broke down, so it is no result. As the potential relaxes it, form A has equivalent places 0.5 Å apart, which the search counts as one. No saddle was sought for the step between them, so if the path needs that step, the barrier may be higher. In the supercell the potential has 0.10 eV for the saddle that limits its own easiest path, and on the same structures, with no atom moved, a second potential, PET-OMat, has 0.15 eV."]}, "run_times": {"this_calculation": ["The learned potential PET-MAD, relaxations and nudged elastic bands for an interstitial's hops, then single points of the smaller cell in PET-OMat (65 atoms, at least 1 path, minima and saddles relaxed again with 257 atoms): 2.9 min on 16 vCPUs (AMD EPYC).", "The learned potential PET-MAD, finite-difference Hessian to precondition DFT's steps, 3 runs (65 atoms): 87 to 93 s each on 4 vCPUs (AMD EPYC), summing to 4.5 min.", "r²SCAN single point, 15 runs (65 atoms, 54 k-points): 81 s to 4.5 min each on 16 vCPUs (AMD EPYC), summing to 47 min.", "Together these used 14 vCPU-hours."]}}